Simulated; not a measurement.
{"film": "amorphous In–Ga–Zn oxide (In:Ga:Zn = 2:1:2)", "defect": "an oxygen vacancy", "method": "Plane-wave PAW DFT in VASP 6.6.1, with the potentials In_d, Ga_d_GW, Zn, O and H, at 450 eV, in a periodic amorphous cell of about 72 metal atoms, made self-consistent at the one k-point (¼, ¼, ¼). Each run begins with a rough one in PBEsol, which in a charged cell gives a BRMIX warning, as it starts from neutral atoms. Every run is a single point at a structure that r²SCAN relaxed in our DFT code, in a cell that a learned potential had quenched. A defect's structure is a minimum from a search about one site. It needn't be the lowest there, nor its charge the stable one. The cell has one defect for about 100 O, and a uniform background cancels any charge. Its O are matched to the perfect film's by the least movement, which also names any vacant site, and a distance from the defect is from the nearest of that site and its H. r²SCAN and LAK are meta-GGAs, and HSE06 is a screened hybrid. A quadrupole coupling, as NMR sees it, is C_Q = eQV_zz/h, where V_zz is the largest principal value in size of the electric field gradient at the nucleus, with the atoms at rest and no spin. η is that tensor's asymmetry, from 0 to 1, and near 1 the sign of C_Q means little. Q is 2.85783 for ²H, −25.58 for ¹⁷O, 772 for ¹¹⁵In, 107 for ⁷¹Ga and 122 for ⁶⁷Zn, in mb (Pyykkö, Mol. Phys. 116, 1328, 2018), the last good to 8%. The cores are frozen, so their polarisation is left out. The atoms described are any H, any hydroxyl's O, the nearest metal to any H on metal and, where electrons are trapped, the nearby metal or pair of metals whose spheres gain most s electrons in r²SCAN. Beside an H, those must also match the metals that hold the electrons in our DFT code. If that leaves no O or no metal, the most changed one is added, which is that within 4 Å whose 1s level the defect moves most, up or down. In, Ga and Zn count as bonded to O within 2.65, 2.35 and 2.5 Å, and to H within 2.45, 2.2 and 2.25, and H to O within 1.3.", "film's_making": "The film is modelled by 7 cubic, periodic and stoichiometric cells of 161 atoms, with no surface and no hydrogen of their own. A learned potential cooled each from a melt, at 10 K/ps from 1,900 to 700 K, at no pressure. 1 more of this film's cells was dropped for beginning to crystallise. r²SCAN relaxed the cells to zero pressure, though a cube keeps a shear stress of about 1 GPa, and aged them: it put a vacancy (neutral, and +2) or a proton at each O, or a hydride beside each metal atom, relaxed, undid that and relaxed again, and kept any form that was over 0.04 eV lower with no O–O or metal–metal bond. A wider search can still find lower ones. A sputtered or ALD film isn't made so, and its structure may differ.", "known_errors": "Against PySCF's r²SCAN with all electrons in 11 small molecules, the gradients at In, Ga and Zn were on average 10 to 12% too small with the usual potentials, and 2 to 4% with semicore ones, which free the next s and p shells. With either they were about 4% too small at O, and 3% too large at H. In four cells of amorphous InGaZnO₄, semicore potentials raised In's by 10%, Ga's by 9% and Zn's by 4%. No value here is corrected for that. In five defects' cells with the usual potentials, a cutoff of 600 eV or four k-points moved an element's in r²SCAN by under 1% on average. No larger cell was tried, and no second code has repeated a film.", "lab_check": "Against seven measured couplings of Zn, Ga and O in crystalline oxides and hydroxides, r²SCAN's median miss was 20%, which misses our bar of 15%, LAK's 20% and HSE06's 18%. r²SCAN's were 20 to 26% too small at three Ga, 43% at the one Zn, and up to 17% too large at three O. With semicore potentials, which we tried afterwards, its median miss was 18%. We found none at In or H, or in a film.", "series": "Quadrupole couplings: oxygen vacancies in amorphous In–Ga–Zn oxide (In:Ga:Zn = 2:1:2)", "cell": {"name": "cell 7, site 113", "atoms_with_no_defect": "In28 Ga14 Zn28 O91", "side_Å": 12.69, "film's_density_g/cm³": 6.03}, "charge": "+2", "metals_about_the_vacant_site_in_the_perfect_film": "InGaZn", "atoms_within_4_Å_of_the_defect_or_described_below,_by_their_numbers_in_this_cell,_xyz_in_Å": "the vacant site: 0.00 0.00 0.00; O 116: 1.79 -0.43 1.70; Zn 66: -1.00 1.47 -1.98; Zn 44: 0.20 -1.14 2.44; Ga 41: 2.64 -0.89 0.20; O 124: -2.47 0.89 -0.97; O 136: -1.70 -1.09 1.99; O 119: 2.73 -0.09 -1.45; In 21: -1.52 -2.67 0.38; O 95: 0.02 0.38 -3.07; O 115: -0.14 -3.15 -1.22; O 113: 2.57 2.24 1.03; O 123: -1.73 2.90 1.16; O 91: 0.03 -3.06 1.88; Ga 36: -3.05 1.92 0.38; Zn 62: 2.11 1.33 2.66; O 93: -3.18 -1.88 -0.63; In 12: 1.99 0.75 -3.17; O 83: 2.74 -2.76 -0.03; O 86: -0.88 3.38 -1.85; Zn 67: 1.78 -3.11 -1.71", "about_this_form": ["The film doesn't go back once this defect is undone, so its changes include a lasting rearrangement."], "nuclei": [{"nucleus": "¹⁷O of atom 83", "is": "the most changed O within 4 Å", "neighbours_(and_how_many_O_each_metal_has)": "Ga at 1.89 Å (4 O), Zn at 1.97 Å (4 O), Zn at 2.01 Å (4 O), In at 2.25 Å (6 O)", "from_the_defect_Å": 3.89, "in_the_perfect_film": "Zn at 1.91 Å (4 O), Zn at 1.91 Å (4 O), In at 2.07 Å (6 O)", "moved_from_there_Å": 0.31, "in_the_perfect_film_in_r²SCAN": {"C_Q_MHz": 4.97, "η": 0.53}, "C_Q_MHz": {"r²SCAN": 1.71, "LAK": 1.71, "HSE06": -1.79}, "η": {"r²SCAN": 1.0, "LAK": 0.97, "HSE06": 0.91}}, {"nucleus": "⁶⁷Zn of atom 44", "is": "the most changed metal within 4 Å", "neighbours": "O at 1.90, 1.95, 2.00 and 2.02 Å; nearest metal Zn at 3.06 Å", "from_the_defect_Å": 2.7, "in_the_perfect_film": "O at 1.93, 1.94, 2.05 and 2.29 Å; nearest metal Zn at 2.96 Å", "moved_from_there_Å": 0.46, "in_the_perfect_film_in_r²SCAN": {"C_Q_MHz": 35.0, "η": 0.65}, "C_Q_MHz": {"r²SCAN": 22.7, "LAK": 23.1, "HSE06": 23.1}, "η": {"r²SCAN": 0.95, "LAK": 0.93, "HSE06": 0.98}}], "other_atoms_within_4_Å": {"columns": "the atom (and its neighbours), its distance from the defect in Å, C_Q in MHz in the perfect film in r²SCAN, the same here in r²SCAN, LAK and HSE06, and η here in r²SCAN", "rows": ["O 116 (GaZn2, was GaZn3) 2.51 3.41 5.15 4.69 5.33 0.91", "Zn 66 (4 O) 2.66 23.9 46.9 47.6 47.3 0.37", "Ga 41 (4 O) 2.80 16.5 -25.5 -25.6 -26.9 0.94", "O 124 (InGaZn) 2.80 4.88 5.34 4.94 5.55 0.56", "O 136 (InGaZn, was InGaZn2) 2.84 -3.83 -4.62 -4.38 -4.85 0.92", "O 119 (In2Ga) 3.09 6.06 -5.86 -5.51 6.08 0.99", "In 21 (5 O) 3.10 253 250 248 263 0.44", "O 95 (In2Zn) 3.10 5.57 4.60 4.20 4.84 0.08", "O 115 (InZn3) 3.38 -2.54 -2.89 -2.70 -3.09 0.33", "O 113 (GaZn2, was Ga2Zn2) 3.56 -4.20 4.10 3.76 4.25 0.18", "O 123 (In2Ga) 3.57 5.66 5.70 5.28 5.95 0.21", "O 91 (InZn3) 3.59 -1.69 -2.03 -1.90 -2.14 0.77", "Ga 36 (4 O) 3.63 15.2 18.9 19.0 19.7 0.31", "Zn 62 (4 O, was 5 O) 3.65 10.8 17.2 17.5 17.7 0.95", "O 93 (In4) 3.75 -3.66 -3.38 -3.18 -3.57 0.69", "In 12 (4 O) 3.82 172 171 167 179 0.94", "O 86 (In2GaZn) 3.95 -2.44 -2.09 -2.03 -2.19 0.83", "Zn 67 (4 O) 3.97 19.4 -13.6 -13.8 -14.0 0.59"]}, "run_times": ["r²SCAN ground state, with core levels and field gradients, in VASP, 2 runs (160 to 161 atoms): 456 to 686 s each on 16 vCPUs (AMD EPYC, Intel Xeon).", "LAK ground state, with core levels and field gradients, in VASP (160 atoms): 687 s on 16 vCPUs (AMD EPYC).", "HSE06 ground state, with core levels and field gradients, in VASP (160 atoms): 2,171 s on 16 vCPUs (AMD EPYC)."]}